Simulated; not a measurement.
{"formula": "GaCrSe3", "space_group": "Cmc2_1", "property": "band gap", "method": {"name": "HSE06, without phonons or spin–orbit coupling", "program": "dft", "known_error": "In our tests on 44 magnetic insulators of 3d metals, HSE06 missed the measured gap, mostly an edge of absorption, by 0.7 eV on average, and was usually too wide."}, "notes": ["Whether the gap is direct is judged in the zone of the magnetic cell, which is twice as large as the crystal's primitive cell and folds its bands.", "HSE06 can open a false gap in a magnetic chalcogenide, pnictide or intermetallic compound of V, Cr, Fe, Co or Ni that is really a metal, or make a real gap far too wide: in one of our tests three times the measured one.", "The remaining notes are on the crystal's structure and ground state.", "r²SCAN+rVV10 can choose the wrong magnetic order, or give one to a crystal that really has none."], "caution": "The crystal's structure or ground state is in some doubt; see the notes after the results.", "structure": {"cell": {"a": 3.768, "b": 19.269, "c": 6.153}, "sites": [["Ga", "4a", 0, 0.1202, 0], ["Cr", "4a", 0, 0.3289, 0.0662], ["Se", "4a", 0, 0.1071, 0.3806], ["Se", "4a", 0, 0.2279, 0.7922], ["Se", "4a", 0, 0.4343, 0.3252]], "relaxed_in": "r²SCAN+rVV10", "starting_structure": "a calculated one from the Alexandria database"}, "values": {"band_gap_eV": 1.54, "gap_type": "indirect", "least_direct_gap_eV": 1.79}, "ground_state": {"method": "r²SCAN+rVV10", "program": "dft", "energy_above_hull_meV_per_atom": 8, "band_gap_eV": 1.09, "magnetic_order": "antiferromagnetic"}, "notes_on_the_results": {"notes": ["The remaining notes are on the crystal's structure and ground state.", "The crystal lies 8 meV per atom above another structure of this formula, a measured one (COD 1540345) in space group Pnma.", "In its magnetic order, a distortion shifts atoms by up to 0.01 Å, which is averaged out in the structure that is given."]}, "run_times": {"this_property": ["HSE06 single point with band energies (20 atoms, 20 k-points, bands at 5 k-points, spin-polarised): 1.8 min on 16 vCPUs (AMD EPYC).", "PBEsol+U single point (20 atoms, 10 k-points, spin-polarised): 21 s on 4 vCPUs (AMD EPYC).", "HSE06 single point (20 atoms, 20 k-points, spin-polarised): 48 s on 16 vCPUs (AMD EPYC).", "Together these used 43 vCPU-minutes."]}}